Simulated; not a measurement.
{"material": "amorphous SrTiO₃ on monolayer WS₂", "family": "amorphous insulators on monolayer channels", "design": {"channel": "WS2", "host": "Ti", "guest": "Sr", "share": 0.5, "nitrogen": 0}, "what": "one periodic stack of amorphous SrTiO₃ and monolayer WS₂, with two interfaces", "formula": "Sr23Ti23W12H8O73S24", "method": "A stack is periodic, with one perfect trigonal prismatic sheet of 12 formula units between the two faces of a film of the insulator. The film was melted and quenched alone by the learned potential PET-MAD, with every mass set to 25 u, and four hydrogens on each face, which extra anions balance (two H₂O in an oxide). Restraints kept it within 21 Å, the anions apart, and each hydrogen on an anion near its face. That potential, with D3's dispersion, laid the sheet on the film and set the stack's height. Then r²SCAN+rVV10 relaxed its atoms for up to about eight steps at Γ, and r²SCAN at one other k-point lined up the sheet and the film's middle by the potentials at their atoms. The insulator's edges are medians over 6 cells of the glass alone, which PET-MAD quenched and r²SCAN relaxed. They are from PBE0 with 1/ε∞ of exact exchange, in one snapshot of PET-MAD's zero-point and 300 K vibrations. The sheet is cut from the 2H crystal, as r²SCAN+rVV10 relaxes that. Its edges are the free sheet's in HSE06, each moved as spin–orbit coupling moves r²SCAN's. The code is our DFT code, but for the crystal, the spin–orbit shifts and the glass's ε∞, which are VASP's.", "check_against_measurements": {"summary": "This method failed its check, against 20 barriers for holes by photoemission on MoS₂ and WS₂ of one or more layers. A change of insulator was 1.31 eV off (root mean square), where 0.5 was allowed and predicting no change gives 1.28. The values were 1.0 eV off, and the worst, one each of TiO₂ and ZnO, 2.5 eV. Three changes of channel on silica were 0.95 eV off, against 0.57. Six conduction edges by internal photoemission were from 0.4 eV too low to 1.4 eV too high. These figures are from before hydrogen was tethered to the anions in the melt. The channel's gap, which the barrier for electrons subtracts, is unchecked, as are the density, the permittivity and the bonds.", "properties": {}}, "caveats": ["The barriers rest on the dipoles of the film's faces, which the potential and the assumed amount of hydrogen set, and the standard errors leave that out. The potential feels no long-range field, and nothing keeps a film unpolarised. So a stack's barriers are for the film's middle, between faces whose own can differ by 2 eV. An insulator that is grown on a sheet may meet it quite differently, and its screening of the sheet's gap isn't included.", "A stack has a gap if r²SCAN gives it over 0.3 eV at its one k-point. The others are averaged in, and the mean is unsound if they are the majority.", "By our own rule, a cell is partly crystallised if its cations' strongest Bragg peak is over half a perfect crystal's. Glassy ones have 0.15 to 0.4 of it, and some lie between.", "The hybrid's gaps of these glasses can miss those of real films by about 2 eV either way. Silica's is 9.9 eV against a measured 8.9 (Afanas'ev and Stesmans, 2000).", "The quick quench leaves defects in some films, such as molecules of water, or silicon with under four anions."], "this_stack": {"electron_barrier_ev": 3.364, "hole_barrier_ev": 0.294, "r2scan_gap_at_one_k_point_ev": 1.522}, "mean_of_all_stacks": {"electron_barrier_ev": 2.744, "hole_barrier_ev": 0.913, "percent_with_a_gap": 100.0}, "partly_crystallised": false, "strongest_bragg_peak_of_the_cations": 0.21, "closest_pair_across_without_hydrogen": {"atoms": "S–O", "angstrom": 2.9}, "hydrogens_on_no_anion": 0, "oxygens_with_two_or_more_hydrogens": 0, "quench_ps": 15.0, "structure_from_learned_potential": {"lattice_angstrom": [[10.97, 0.0, 0.0], [-5.485, 9.5, 0.0], [0.0, 0.0, 25.928]], "sites_fractional": [["W", 0.1765, 0.6756, 0.0564], ["S", 0.844, 0.3425, 0.9947], ["S", 0.8414, 0.3399, 0.1154], ["W", 0.3419, 0.0083, 0.0551], ["S", 0.0094, 0.6753, 0.9967], ["S", 0.0089, 0.6754, 0.1166], ["W", 0.1757, 0.1751, 0.0557], ["S", 0.8425, 0.8414, 0.9963], ["S", 0.8422, 0.8424, 0.1159], ["W", 0.3426, 0.5085, 0.0557], ["S", 0.0092, 0.1747, 0.9954], ["S", 0.0088, 0.1753, 0.1158], ["W", 0.5086, 0.8413, 0.0554], ["S", 0.1759, 0.5095, 0.9958], ["S", 0.1755, 0.5079, 0.116], ["W", 0.5093, 0.3423, 0.0547], ["S", 0.175, 0.0085, 0.9953], ["S", 0.1776, 0.0098, 0.1162], ["W", 0.6748, 0.6743, 0.056], ["S", 0.3414, 0.3418, 0.9951], ["S", 0.3435, 0.3418, 0.1155], ["W", 0.8422, 0.0088, 0.0556], ["S", 0.5088, 0.6743, 0.9951], ["S", 0.5084, 0.6753, 0.1158], ["W", 0.6771, 0.1747, 0.0541], ["S", 0.3414, 0.8414, 0.9957], ["S", 0.3434, 0.8436, 0.1159], ["W", 0.8423, 0.5076, 0.0561], ["S", 0.509, 0.1752, 0.9943], ["S", 0.5115, 0.1753, 0.1134], ["W", 0.0101, 0.8428, 0.0562], ["S", 0.6782, 0.5099, 0.9962], ["S", 0.6741, 0.5067, 0.116], ["W", 0.0091, 0.3414, 0.0554], ["S", 0.6755, 0.0064, 0.9947], ["S", 0.6754, 0.0092, 0.1153], ["Ti", 0.6639, 0.5056, 0.3336], ["Ti", 0.7467, 0.9051, 0.4382], ["O", 0.2081, 0.128, 0.7359], ["O", 0.7093, 0.1296, 0.5839], ["O", 0.2174, 0.0124, 0.4996], ["Sr", 0.8603, 0.8307, 0.5417], ["O", 0.4979, 0.3166, 0.6003], ["O", 0.8715, 0.2799, 0.3494], ["Ti", 0.18, 0.8393, 0.5367], ["Sr", 0.9456, 0.6905, 0.2732], ["Ti", 0.8813, 0.2698, 0.4247], ["O", 0.5833, 0.7588, 0.4085], ["Sr", 0.8825, 0.5841, 0.4388], ["Ti", 0.3146, 0.8733, 0.642], ["O", 0.8407, 0.5475, 0.3482], ["O", 0.0004, 0.7252, 0.5174], ["Ti", 0.8179, 0.0739, 0.7576], ["O", 0.4361, 0.1845, 0.22], ["O", 0.6262, 0.465, 0.4171], ["Sr", 0.3691, 0.5081, 0.8769], ["O", 0.202, 0.8106, 0.6993], ["O", 0.7096, 0.4317, 0.5136], ["Sr", 0.0882, 0.1011, 0.6503], ["Ti", 0.8835, 0.1821, 0.5596], ["O", 0.1457, 0.5382, 0.7089], ["Ti", 0.58, 0.3055, 0.4667], ["O", 0.47, 0.1601, 0.7903], ["O", 0.9404, 0.229, 0.4878], ["O", 0.8511, 0.3997, 0.8544], ["O", 0.4501, 0.5241, 0.5855], ["Sr", 0.6463, 0.2482, 0.6497], ["O", 0.507, 0.5347, 0.3537], ["Ti", 0.3881, 0.2444, 0.7541], ["O", 0.9098, 0.0457, 0.5856], ["Sr", 0.1825, 0.3703, 0.755], ["O", 0.8174, 0.6489, 0.7419], ["Ti", 0.049, 0.945, 0.3951], ["O", 0.7301, 0.6068, 0.5904], ["O", 0.5659, 0.0009, 0.8559], ["O", 0.3226, 0.0005, 0.59], ["O", 0.8778, 0.9666, 0.7891], ["O", 0.1956, 0.8972, 0.398], ["Sr", 0.8849, 0.4534, 0.7488], ["O", 0.3684, 0.8776, 0.7817], ["O", 0.5721, 0.3221, 0.3079], ["O", 0.2182, 0.1927, 0.5691], ["O", 0.1149, 0.1309, 0.398], ["O", 0.3462, 0.488, 0.4397], ["Sr", 0.6899, 0.8917, 0.6498], ["O", 0.9722, 0.4764, 0.2651], ["Sr", 0.0739, 0.6313, 0.879], ["O", 0.7054, 0.1875, 0.7404], ["O", 0.881, 0.0873, 0.6949], ["O", 0.2932, 0.3822, 0.6704], ["Sr", 0.5247, 0.944, 0.5328], ["O", 0.9745, 0.8966, 0.3344], ["Ti", 0.2249, 0.6963, 0.7492], ["Ti", 0.2707, 0.0633, 0.2569], ["Ti", 0.2568, 0.8543, 0.3261], ["O", 0.4106, 0.8441, 0.3277], ["O", 0.5421, 0.4303, 0.8863], ["Ti", 0.3637, 0.1766, 0.5545], ["Sr", 0.9647, 0.1289, 0.3161], ["O", 0.3858, 0.3781, 0.7943], ["O", 0.1504, 0.4083, 0.3281], ["O", 0.4399, 0.3372, 0.503], ["Ti", 0.4791, 0.8121, 0.8203], ["O", 0.9463, 0.256, 0.7872], ["O", 0.7025, 0.6275, 0.2823], ["Ti", 0.5277, 0.5685, 0.4279], ["O", 0.8033, 0.0631, 0.4016], ["Ti", 0.3554, 0.0172, 0.446], ["O", 0.8308, 0.5004, 0.6617], ["Sr", 0.5781, 0.7566, 0.31], ["O", 0.3406, 0.7331, 0.8802], ["O", 0.0813, 0.6604, 0.7897], ["O", 0.6275, 0.6354, 0.4938], ["O", 0.1655, 0.7307, 0.5971], ["O", 0.4582, 0.0321, 0.6867], ["O", 0.4329, 0.8103, 0.6268], ["O", 0.7225, 0.9328, 0.5028], ["O", 0.3454, 0.0643, 0.3182], ["O", 0.1315, 0.6693, 0.341], ["O", 0.6017, 0.6214, 0.6771], ["O", 0.1762, 0.1492, 0.2686], ["Sr", 0.8295, 0.9071, 0.8764], ["O", 0.8359, 0.1286, 0.8886], ["Sr", 0.5922, 0.6072, 0.7716], ["Sr", 0.9149, 0.5245, 0.5761], ["O", 0.2839, 0.7998, 0.4961], ["O", 0.8912, 0.8573, 0.4402], ["Ti", 0.9372, 0.2937, 0.8564], ["O", 0.0197, 0.8386, 0.8658], ["O", 0.4306, 0.1862, 0.4139], ["O", 0.7192, 0.0042, 0.2835], ["O", 0.0017, 0.353, 0.5872], ["O", 0.0219, 0.4601, 0.4174], ["O", 0.6146, 0.9228, 0.7575], ["Ti", 0.4655, 0.4405, 0.6484], ["O", 0.4706, 0.9563, 0.4277], ["Ti", 0.7927, 0.6467, 0.6712], ["Sr", 0.1843, 0.2611, 0.4815], ["Sr", 0.0388, 0.871, 0.7641], ["O", 0.4891, 0.1337, 0.5047], ["O", 0.7245, 0.2757, 0.4359], ["Ti", 0.5851, 0.5063, 0.5455], ["Ti", 0.0263, 0.4601, 0.3367], ["O", 0.1899, 0.8667, 0.2581], ["O", 0.5907, 0.7463, 0.846], ["Sr", 0.3235, 0.2879, 0.3477], ["Sr", 0.2353, 0.5398, 0.6192], ["Sr", 0.2987, 0.683, 0.4162], ["O", 0.1173, 0.4142, 0.873], ["Ti", 0.5228, 0.0437, 0.7511], ["O", 0.9087, 0.8282, 0.6542], ["O", 0.5163, 0.3486, 0.7032], ["Sr", 0.6005, 0.1149, 0.3509], ["O", 0.3557, 0.6387, 0.7847], ["Sr", 0.5991, 0.2464, 0.8705], ["H", 0.0272, 0.4626, 0.2394], ["H", 0.5424, 0.2908, 0.2724], ["H", 0.4361, 0.2463, 0.1938], ["H", 0.7043, 0.0277, 0.2492], ["H", 0.3862, 0.8032, 0.9067], ["H", 0.5974, 0.4772, 0.9163], ["H", 0.662, 0.0353, 0.8694], ["H", 0.0971, 0.912, 0.8848]]}, "structure_after_r2scan": {"lattice_angstrom": [[10.97, 0.0, 0.0], [-5.485, 9.5, 0.0], [0.0, 0.0, 25.928]], "sites_fractional": [["W", 0.221, 0.7018, 0.0582], ["S", 0.8884, 0.3685, 0.9965], ["S", 0.8866, 0.3671, 0.1179], ["W", 0.3874, 0.0353, 0.0577], ["S", 0.0544, 0.7016, 0.9976], ["S", 0.0531, 0.7011, 0.1184], ["W", 0.2195, 0.201, 0.0578], ["S", 0.8871, 0.8683, 0.9973], ["S", 0.8871, 0.8681, 0.1182], ["W", 0.3869, 0.535, 0.0578], ["S", 0.0534, 0.2013, 0.9968], ["S", 0.0533, 0.2013, 0.1184], ["W", 0.5538, 0.8682, 0.058], ["S", 0.2204, 0.5354, 0.9974], ["S", 0.2202, 0.5344, 0.1185], ["W", 0.5542, 0.3681, 0.057], ["S", 0.2204, 0.035, 0.997], ["S", 0.2201, 0.0344, 0.1182], ["W", 0.7201, 0.7009, 0.0577], ["S", 0.3859, 0.3677, 0.9971], ["S", 0.3875, 0.368, 0.1177], ["W", 0.8868, 0.0352, 0.0576], ["S", 0.5536, 0.7016, 0.9971], ["S", 0.5539, 0.7012, 0.1184], ["W", 0.7211, 0.2012, 0.0566], ["S", 0.3874, 0.8686, 0.9977], ["S", 0.3875, 0.8692, 0.1187], ["W", 0.8869, 0.534, 0.0576], ["S", 0.5537, 0.2012, 0.9962], ["S", 0.5561, 0.202, 0.1172], ["W", 0.054, 0.8684, 0.0576], ["S", 0.7211, 0.5353, 0.9968], ["S", 0.7201, 0.5339, 0.1181], ["W", 0.0539, 0.3678, 0.0575], ["S", 0.7195, 0.033, 0.9969], ["S", 0.7206, 0.0358, 0.1182], ["Ti", 0.644, 0.5045, 0.3312], ["Ti", 0.7369, 0.9078, 0.4356], ["O", 0.1817, 0.1117, 0.7316], ["O", 0.7081, 0.1688, 0.5734], ["O", 0.2027, 0.9968, 0.5001], ["Sr", 0.8479, 0.828, 0.5397], ["O", 0.4789, 0.3035, 0.6014], ["O", 0.8539, 0.2814, 0.3473], ["Ti", 0.1668, 0.8248, 0.5367], ["Sr", 0.9284, 0.6932, 0.2743], ["Ti", 0.8654, 0.2693, 0.4226], ["O", 0.5737, 0.7601, 0.4068], ["Sr", 0.8633, 0.5823, 0.4384], ["Ti", 0.3048, 0.8617, 0.6405], ["O", 0.8209, 0.5546, 0.3483], ["O", 0.986, 0.7121, 0.5184], ["Ti", 0.803, 0.0714, 0.7611], ["O", 0.4159, 0.1857, 0.2139], ["O", 0.6048, 0.46, 0.4166], ["Sr", 0.3686, 0.4915, 0.8764], ["O", 0.1991, 0.8025, 0.7005], ["O", 0.6912, 0.4292, 0.513], ["Sr", 0.0588, 0.1077, 0.6485], ["Ti", 0.8681, 0.1746, 0.5561], ["O", 0.1348, 0.5257, 0.7073], ["Ti", 0.561, 0.302, 0.4654], ["O", 0.4251, 0.121, 0.7911], ["O", 0.9267, 0.2255, 0.4845], ["O", 0.855, 0.3907, 0.8624], ["O", 0.4389, 0.516, 0.5882], ["Sr", 0.624, 0.2346, 0.6491], ["O", 0.4913, 0.5357, 0.3524], ["Ti", 0.3588, 0.2172, 0.7541], ["O", 0.8631, 0.0243, 0.5889], ["Sr", 0.1729, 0.3598, 0.7546], ["O", 0.8059, 0.6223, 0.7417], ["Ti", 0.0359, 0.9455, 0.3944], ["O", 0.7212, 0.6049, 0.5909], ["O", 0.5578, 0.9765, 0.8599], ["O", 0.3197, 0.992, 0.5897], ["O", 0.8701, 0.9623, 0.7859], ["O", 0.1814, 0.8961, 0.396], ["Sr", 0.8806, 0.4375, 0.7454], ["O", 0.3563, 0.8552, 0.786], ["O", 0.5559, 0.3187, 0.3068], ["O", 0.1929, 0.1714, 0.5678], ["O", 0.1019, 0.1312, 0.3991], ["O", 0.3332, 0.4905, 0.4392], ["Sr", 0.6681, 0.8648, 0.6591], ["O", 0.9561, 0.4789, 0.2631], ["Sr", 0.0768, 0.6236, 0.8765], ["O", 0.6827, 0.1755, 0.7615], ["O", 0.85, 0.0948, 0.6961], ["O", 0.2751, 0.3688, 0.6697], ["Sr", 0.5179, 0.9479, 0.5317], ["O", 0.9612, 0.9001, 0.3332], ["Ti", 0.2159, 0.682, 0.7482], ["Ti", 0.2559, 0.0643, 0.2554], ["Ti", 0.2401, 0.854, 0.3241], ["O", 0.394, 0.8438, 0.3262], ["O", 0.5655, 0.4329, 0.8787], ["Ti", 0.3453, 0.1649, 0.5535], ["Sr", 0.9487, 0.1287, 0.3152], ["O", 0.3596, 0.3461, 0.7981], ["O", 0.1336, 0.4057, 0.3263], ["O", 0.4215, 0.3301, 0.5047], ["Ti", 0.4747, 0.7892, 0.8177], ["O", 0.9427, 0.2524, 0.7904], ["O", 0.6812, 0.622, 0.2782], ["Ti", 0.5151, 0.5704, 0.4273], ["O", 0.7898, 0.0644, 0.3983], ["Ti", 0.3396, 0.0141, 0.4453], ["O", 0.8142, 0.4812, 0.6596], ["Sr", 0.5619, 0.756, 0.3077], ["O", 0.3416, 0.712, 0.8824], ["O", 0.0703, 0.6423, 0.7879], ["O", 0.6121, 0.6308, 0.4945], ["O", 0.1534, 0.7203, 0.5987], ["O", 0.4585, 0.0167, 0.688], ["O", 0.426, 0.8025, 0.6249], ["O", 0.714, 0.937, 0.5], ["O", 0.3308, 0.0642, 0.3163], ["O", 0.1133, 0.6692, 0.3385], ["O", 0.5894, 0.6017, 0.6803], ["O", 0.1619, 0.1508, 0.2673], ["Sr", 0.8244, 0.89, 0.8714], ["O", 0.8379, 0.1141, 0.8913], ["Sr", 0.5815, 0.5625, 0.7744], ["Sr", 0.895, 0.5008, 0.5733], ["O", 0.2716, 0.7832, 0.4978], ["O", 0.8785, 0.8554, 0.4394], ["Ti", 0.9393, 0.2838, 0.8607], ["O", 0.0128, 0.8239, 0.8653], ["O", 0.415, 0.1829, 0.4128], ["O", 0.7036, 0.0033, 0.2814], ["O", 0.0061, 0.3365, 0.584], ["O", 0.0052, 0.4601, 0.4152], ["O", 0.602, 0.9078, 0.7582], ["Ti", 0.4481, 0.4247, 0.649], ["O", 0.4533, 0.9509, 0.4276], ["Ti", 0.7792, 0.6309, 0.6709], ["Sr", 0.1715, 0.2692, 0.4827], ["Sr", 0.0225, 0.8536, 0.7563], ["O", 0.4712, 0.1288, 0.5032], ["O", 0.7081, 0.2743, 0.435], ["Ti", 0.5745, 0.5024, 0.5459], ["Ti", 0.0107, 0.4593, 0.335], ["O", 0.1734, 0.8682, 0.2554], ["O", 0.587, 0.7227, 0.8427], ["Sr", 0.3076, 0.2867, 0.3481], ["Sr", 0.228, 0.5332, 0.6174], ["Sr", 0.2835, 0.6825, 0.4144], ["O", 0.1184, 0.4028, 0.8786], ["Ti", 0.5016, 0.0207, 0.7544], ["O", 0.8932, 0.8188, 0.6624], ["O", 0.4945, 0.3288, 0.7064], ["Sr", 0.5839, 0.1116, 0.3503], ["O", 0.3469, 0.6188, 0.7836], ["Sr", 0.6016, 0.2301, 0.8577], ["H", 0.0231, 0.4774, 0.2395], ["H", 0.5294, 0.2861, 0.2713], ["H", 0.4154, 0.2683, 0.2014], ["H", 0.6898, 0.0306, 0.2477], ["H", 0.3933, 0.7962, 0.9029], ["H", 0.6433, 0.4936, 0.9009], ["H", 0.6539, 0.0143, 0.8733], ["H", 0.1007, 0.9061, 0.8746]]}, "definitions": "The barrier for holes is the channel's valence edge less the insulator's, and that for electrons is the insulator's conduction edge less the channel's. By our own rule, the glass's valence edge passes over one filled level for every 20 anions, which in oxides usually puts it 0.2 to 0.7 eV under the highest, and with nitrogen can put it further. Its conduction edge passes over up to as many empty levels that are spread over fewer than ten atoms.", "run_times": ["r²SCAN and HSE06 on the channel in our DFT code, 2 runs (3 to 12 atoms): 22 to 28 s each on 16 vCPUs (AMD EPYC, Intel Xeon).", "melt, quench and vibrations of the glass with PET-MAD, 6 runs (105 atoms): 3,037 to 3,179 s each on 4 vCPUs (AMD EPYC).", "r²SCAN relaxation of the glass in our DFT code, 6 runs (105 atoms): 158 to 1,038 s each on 16 vCPUs (AMD EPYC, Intel Xeon).", "levels of the glass in our DFT code, once with HSE06 and twice with dielectric-dependent PBE0, 6 runs (105 atoms): 430 to 1,844 s each on 16 vCPUs (AMD EPYC, Intel Xeon).", "melt and quench of the film with PET-MAD, 16 runs (127 atoms): 1,414 to 2,764 s each on 4 vCPUs (AMD EPYC, Intel Xeon).", "relaxation of the sheet on the film with PET-MAD and D3, 16 runs (163 atoms): 468 to 763 s each on 4 vCPUs (AMD EPYC).", "r²SCAN+rVV10 relaxation of the stack in our DFT code, 16 runs (163 atoms): 71 to 188 s each on 16 vCPUs (AMD EPYC, Intel Xeon)."]}